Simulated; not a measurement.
{"formula": "Ca6RuN5", "space_group": "Cmcm", "property": "relaxed structure and formation energy", "method": {"name": "r²SCAN", "program": "dft", "known_error": "On compounds other than oxides and halides in our tests, it missed measured formation enthalpies by 0.06 eV per atom and volumes by 1.6% on average. Its competing phases and elements may have used any of our builds. Put on one zero, their energies agreed within 0.13 meV per atom in nine of ten, but about one magnetic run in fifty ended in another state."}, "notes": ["A learned potential took the relaxation's first steps, and DFT finished it. No distortion of lower symmetry was looked for, except any that an order of spins or orbitals brings, so the crystal may be unstable against one.", "The hull is built from a list of measured and predicted phases of these elements, in the same method. Most of those were relaxed by a learned potential and then loosely by DFT, which in a few left the potential's cell as it was.", "In our tests the cohesive energies of 22 transition metals missed by 0.4 eV per atom on average, and a compound carries its elements' errors in proportion.", "A label such as Ca1 counts that element's sites, in the structure's order.", "The formation energy is relative to fcc Ca, hcp Ru and N₂ molecules.", "The calculation leaves out spin–orbit coupling, which is strong on Ru, and can change or remove the moments, and with them the order and any gap.", "r²SCAN can choose the wrong magnetic order, or give one to a crystal that really has none."], "caution": "Some of these results are doubtful; see the notes after them.", "values": {"formation_energy_eV_per_atom": -0.864, "energy_above_hull_meV_per_atom": 43, "cohesive_energy_eV_per_atom": 4.43, "band_gap_eV": 0.66, "gap_is_direct": false, "least_direct_gap_eV": 0.68, "density_g_per_cm3": 3.26, "volume_Å3_per_atom": 17.49, "magnetic_order": "antiferromagnetic", "kind_of_order_is_decided_in_this_method": false, "net_moment_μB_per_formula_unit": 0.0, "dimensions_of_bonding": 3, "is_polar": false, "nearest_neighbours_Å": {"Ru–N": 1.85, "Ca–N": 2.4}, "neighbours": {"Ca1": "5 N (2 at 2.40, 1 at 2.51 and 2 at 2.82 Å) [CaN₅ square pyramid]", "Ca2": "5 N at 2.41 to 2.79 Å [CaN₅ square pyramid]", "Ru": "3 N (2 at 1.85 and 1 at 1.96 Å) [RuN₃ trigonal plane]", "N1": "1 Ru at 1.96 Å and 6 Ca (2 at 2.51 and 4 at 2.74 Å)", "N2": "6 Ca (2 at 2.40, 2 at 2.41 and 2 at 2.42 Å)", "N3": "1 Ru at 1.85 Å and 6 Ca (2 at 2.49, 2 at 2.79 and 2 at 2.82 Å)"}, "shortest_distances_of_other_pairs_Å": {"Ca–Ru": 2.93, "Ca–Ca": 3.16}, "lowest_mixture_of_other_formulas": [{"formula": "Ca3RuN3", "space_group": "Cmcm", "share_of_atoms": 0.583, "formation_energy_eV_per_atom": -0.874, "structure_is_from": "Alexandria"}, {"formula": "Ca3N2", "space_group": "Ia-3", "share_of_atoms": 0.417, "formation_energy_eV_per_atom": -0.953, "structure_is_from": "the Materials Project"}], "energy_above_that_mixture_meV_per_atom": 43}, "structure": {"cell": {"a": 10.769, "b": 6.297, "c": 12.378}, "sites": [["Ca", "8f", 0, 0.0954, 0.118], ["Ca", "16h", 0.196, 0.3004, 0.6174], ["Ru", "4c", 0, 0.4815, 0.25], ["N", "4c", 0, 0.792, 0.25], ["N", "8e", 0.1674, 0, 0], ["N", "8g", 0.1533, 0.3484, 0.25]], "relaxed_in": "r²SCAN", "before_relaxation": {"source": "a guess, made by putting other elements into another crystal's structure, and relaxing or resizing it with learned potentials", "space_group": "P6_3/mcm", "cell": {"a": 6.237, "c": 12.343}, "sites": [["Ca", "12k", 0.395, 0, 0.1179], ["Ru", "2a", 0, 0, 0.25], ["N", "4d", "1/3", "2/3", 0], ["N", "6g", 0.6975, 0, 0.25]]}}, "notes_on_the_results": {"notes": ["The lowest orders that were compared lie within 1 meV per magnetic atom of each other, so in this method the crystal would order only below about 10 K, if at all, unless other pairs of spins couple more strongly.", "The crystal's relaxation began in space group P6_3/mcm with 24 atoms in the primitive cell, and didn't keep that symmetry.", "Through its 5 N, each Ca shares a face with 1 Ca, edges with 5 Ca and 1 Ru, and corners with 12 Ca (Ca–N–Ca 101 to 165°) and 1 Ru. Through its 3 N, Ru shares edges with 6 Ca, and corners with 6 Ca.", "No other structure of this formula was found to lie lower.", "The magnetic order is undecided, since the lowest states are too close to rank with confidence.", "The gap depends on the order: in r²SCAN and on the same k-points, another state, with a net moment of 1.0 μB per formula unit, has a gap that is 0.10 eV narrower.", "The starting structure's symmetry leaves electrons in a partly filled degenerate level, so strains that split it were tried too, and led to this state.", "The band gap is indirect, from a point near k = (0, 0.65, 0) to a point near k = (0.52, 0.3, 0). At their nearest, the two edges' k-points lie 0.29 Å⁻¹ apart. The least direct gap lies at a point near k = (0.57, 0.42, 0). Here k is in the reciprocal axes of the conventional cell.", "Without a U, the gap in r²SCAN of a compound with moments on an open d shell can be several times too narrow."]}, "run_times": {"relaxation_and_ground_state": ["The learned potential PET-MAD, first guess at the structure, which DFT may not use (24 atoms): 10 s on 4 vCPUs (AMD EPYC).", "r²SCAN single point, 2 runs (24 atoms, spin-polarised): 21 s (75 k-points, light settings) and 22 s (32 k-points) on 4 vCPUs (AMD EPYC).", "r²SCAN single point, 21 runs: from 10 s (24 atoms, 196 k-points, light settings) to 61 s (48 atoms, 96 k-points, spin-polarised, light settings) on 16 vCPUs (AMD EPYC), summing to 10 min.", "r²SCAN relaxation, 3 runs (spin-polarised): from 16 s (24 atoms, 108 k-points, 5 steps) to 50 s (48 atoms, 24 k-points, 7 steps) on 16 vCPUs (AMD EPYC), summing to 1.8 min.", "r²SCAN single point with band energies, 3 runs (24 atoms, 108 k-points, spin-polarised): from 37 s (bands at 10 k-points) to 71 s (bands at 78 k-points) on 16 vCPUs (AMD EPYC), summing to 2.6 min.", "Together these used 4.0 vCPU-hours."]}}